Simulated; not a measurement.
{"formula": "CrCoIr2", "space_group": "Pmmn", "property": "relaxed structure and formation energy", "method": {"name": "r²SCAN", "program": "dft", "known_error": "On magnetic metals in our tests, it missed measured formation enthalpies by 0.08 eV per atom and volumes by 2% on average. Its competing phases and elements may have used any of our builds. Put on one zero, their energies agreed within 0.13 meV per atom in nine of ten, but about one magnetic run in fifty ended in another state."}, "notes": ["A learned potential took the relaxation's first steps, and DFT finished it. No distortion of lower symmetry was looked for, except any that an order of spins or orbitals brings, so the crystal may be unstable against one.", "The values with spin–orbit coupling rest on a further run, with no atom moved and the spins started along c. All the others leave it out.", "The hull is built from a list of measured and predicted phases of these elements, in the same method. Most of those were relaxed by a learned potential and then loosely by DFT, which in a few left the potential's cell as it was.", "In our tests the cohesive energies of 22 transition metals missed by 0.4 eV per atom on average, and a compound carries its elements' errors in proportion.", "The states at the Fermi level are averaged over about 0.1 eV.", "The formation energy is relative to antiferromagnetic bcc Cr, ferromagnetic fcc Co (lower in r²SCAN than its usual form) and fcc Ir.", "Our list of phases has no other structure of this formula, so none was compared.", "r²SCAN puts the magnetic metals Cr, Fe and Co too low in energy beside many of their compounds, so one that has been made can seem unstable, most of all where that element is among its competing phases. In our tests, the formation energies of CoSb, Co₂P, Zr₂Co, HfCo₂, FeGe, FeSi and Cr₃Si lay about 0.1 to 0.2 eV per atom above measured ones, but those of Pt's alloys with Cr or Fe (CrPt₃, FePt, FePt₃ and Fe₃Pt) lay about as far below.", "r²SCAN can give a metal moments that are too large, or that the real one lacks, and can choose the wrong order."], "values": {"formation_energy_eV_per_atom": -0.136, "energy_above_hull_meV_per_atom": 51, "cohesive_energy_eV_per_atom": 5.75, "band_gap_eV": 0.0, "states_at_fermi_level_per_eV_per_atom": 0.55, "unenhanced_sommerfeld_coefficient_mJ_per_K2_per_mol_of_atoms": 1.3, "density_g_per_cm3": 15.8, "volume_Å3_per_atom": 13.01, "magnetic_order": "ferrimagnetic", "kind_of_order_is_decided_in_this_method": true, "net_moment_μB_per_formula_unit": 0.66, "formation_energy_with_spin_orbit_eV_per_atom": -0.137, "band_gap_with_spin_orbit_eV": 0.0, "states_at_fermi_level_with_spin_orbit_per_eV_per_atom": 0.57, "dimensions_of_bonding": 3, "is_polar": false, "nearest_neighbours_Å": {"Co–Ir": 2.59, "Cr–Ir": 2.6}, "neighbours": {"Cr": "8 Ir (6 at 2.60 and 2 at 2.65 Å) and 4 Co (2 at 2.63 and 2 at 2.73 Å) [anticuboctahedron]", "Co": "8 Ir (4 at 2.59, 2 at 2.60 and 2 at 2.70 Å) and 4 Cr (2 at 2.63 and 2 at 2.73 Å) [anticuboctahedron]", "Ir": "4 Co (2 at 2.59, 1 at 2.60 and 1 at 2.70 Å), 4 Cr (3 at 2.60 and 1 at 2.65 Å) and 4 Ir (3 at 2.69 and 1 at 2.77 Å) [anticuboctahedron]"}, "shortest_distances_of_other_pairs_Å": {"Co–Co": 3.78, "Cr–Cr": 3.81}, "lowest_mixture_of_other_formulas": [{"formula": "CrIr3", "space_group": "Pm-3m", "share_of_atoms": 0.5, "formation_energy_eV_per_atom": -0.249, "structure_is_from": "the Materials Project"}, {"formula": "CrIr", "space_group": "Pmma", "share_of_atoms": 0.25, "formation_energy_eV_per_atom": -0.249, "structure_is_by_analogy": true}, {"formula": "Co", "share_of_atoms": 0.25}], "energy_above_that_mixture_meV_per_atom": 51}, "structure": {"origin_choice": 2, "cell": {"a": 4.226, "b": 5.457, "c": 4.514}, "sites": [["Cr", "2a", 0.25, 0.25, 0.1777], ["Co", "2b", 0.25, 0.75, 0.1708], ["Ir", "4e", 0.25, 0.0035, 0.6844]], "relaxed_in": "r²SCAN", "before_relaxation": {"source": "a calculated one from the Open Quantum Materials Database", "space_group": "Pmmn", "origin_choice": 2, "cell": {"a": 4.16, "b": 5.354, "c": 4.554}, "sites": [["Cr", "2a", 0.25, 0.25, 0.1632], ["Co", "2b", 0.25, 0.75, 0.1604], ["Ir", "4e", 0.25, 0.0024, 0.6818]]}}, "notes_on_the_results": {"notes": ["The relaxed crystal is itself among the listed phases, one from OQMD."]}, "run_times": {"relaxation_and_ground_state": ["The learned potential PET-OMat, first guess at the structure, which DFT may not use (8 atoms): 7 s on 4 vCPUs (AMD EPYC).", "r²SCAN single point (8 atoms, 96 k-points, spin-polarised): 5.2 min on 4 vCPUs (AMD EPYC 7R43).", "r²SCAN relaxation, 2 runs (spin-polarised): 68 s (8 atoms, 360 k-points, 7 steps) and 5.7 min (16 atoms, 192 k-points, 10 steps) on 4 vCPUs (Intel Xeon).", "r²SCAN single point, 26 runs: from 10 s (8 atoms, 336 k-points, spin-polarised, light settings) to 3.1 min (16 atoms, 168 k-points, spin-polarised, light settings) on 4 vCPUs, summing to 21 min.", "r²SCAN single point (16 atoms, 432 k-points, spin-polarised): 38 s on 16 vCPUs (Intel Xeon).", "r²SCAN single point with band energies (8 atoms, 864 k-points, bands at 360 k-points, spin-polarised): 75 s on 4 vCPUs (Intel Xeon 6975P-C).", "r²SCAN single point with density of states (8 atoms, 216 k-points, 1,728-point k-mesh for the density of states, spin-polarised): 33 s on 4 vCPUs (Intel Xeon Platinum 8488C).", "r²SCAN+SOC single point with density of states (8 atoms, 216 k-points, 1,728-point k-mesh for the density of states): 82 s on 4 vCPUs (AMD EPYC 9R45).", "Together these used 2.6 vCPU-hours."]}}